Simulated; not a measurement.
{"series": "Guests making the same hops into vacancies of amorphous Ta₅₀C₂₅N₂₅: hop 1, between sites of Ta", "what_changes": "the guest", "about": "These values are gathered from the members' own records, and the series may have further members that aren't given here. A pair of members is compared in the methods that have both. The methods disagree on it if two put it in opposite orders, each by more than any stated margin, and it's otherwise too close to tell if one is within that margin. Signs are counted likewise. A percentage is null where the mean size is within the margin. Agreement between methods doesn't show that they're right.", "quantities": [{"quantity": "the energy of putting the guest on that site, against both elements, in eV", "methods_and_checks": ["Plane-wave PAW DFT, on paths that a learned potential proposed, in cells of 100 to 120 atoms that learned potentials quenched. The other methods are single points on them, and PBEsol's and RPBE's are scaled to their own volumes. This sort of host hasn't been checked. In metallic glasses, changes between guests in the main method's mean activation over the host's own atom missed those in measured activation energies of diffusion by 105% of their size. Sites differ, and one guest's barriers in one host scatter by a median 60% of their mean."], "members": [{"member": "Li", "r²SCAN": 0.47, "PBEsol": 0.74, "RPBE": 0.51}, {"member": "Be", "r²SCAN": 0.9, "PBEsol": 1.09, "RPBE": 0.89}, {"member": "B", "note": "With no vacancy beside it, the guest slid 1.1 Å off the site.", "r²SCAN": 1.86, "PBEsol": 2.04, "RPBE": 1.79}, {"member": "Na", "r²SCAN": 2.38, "PBEsol": 2.76, "RPBE": 2.56}, {"member": "Al", "r²SCAN": 0.76, "PBEsol": 0.86, "RPBE": 0.79}, {"member": "Si", "r²SCAN": 1.7, "PBEsol": 1.5, "RPBE": 1.59}, {"member": "P", "r²SCAN": 0.92, "PBEsol": 1.22, "RPBE": 0.98}, {"member": "K", "r²SCAN": 4.93, "PBEsol": 5.13, "RPBE": 5.09}, {"member": "Ti", "r²SCAN": -0.72, "PBEsol": -0.67, "RPBE": -0.63}, {"member": "V", "r²SCAN": -0.38, "PBEsol": -0.33, "RPBE": -0.33}, {"member": "Cr"}, {"member": "Mn"}, {"member": "Fe"}, {"member": "Co"}, {"member": "Ni"}, {"member": "Cu", "r²SCAN": 0.95, "PBEsol": 1.15, "RPBE": 0.97}, {"member": "Zn", "r²SCAN": 1.18, "PBEsol": 1.39, "RPBE": 1.25}, {"member": "Ga", "r²SCAN": 1.41, "PBEsol": 1.54, "RPBE": 1.46}, {"member": "Ge", "r²SCAN": 2.46, "PBEsol": 2.32, "RPBE": 2.3}, {"member": "Y", "r²SCAN": 1.87, "PBEsol": 1.72, "RPBE": 1.74}, {"member": "Mo", "r²SCAN": 0.23, "PBEsol": 0.19, "RPBE": 0.17}, {"member": "Ru", "r²SCAN": -0.08, "PBEsol": 0.05, "RPBE": -0.04}, {"member": "Rh", "r²SCAN": -0.3, "PBEsol": -0.16, "RPBE": -0.25}, {"member": "Pd", "r²SCAN": 0.33, "PBEsol": 0.43, "RPBE": 0.35}, {"member": "Ag", "r²SCAN": 1.94, "PBEsol": 2.04, "RPBE": 1.94}, {"member": "In", "r²SCAN": 2.57, "PBEsol": 2.71, "RPBE": 2.71}, {"member": "Sn", "r²SCAN": 3.19, "PBEsol": 3.15, "RPBE": 3.12}, {"member": "Sb", "r²SCAN": 3.4, "PBEsol": 3.37, "RPBE": 3.29}, {"member": "La", "r²SCAN": 2.77, "PBEsol": 2.67, "RPBE": 2.58}, {"member": "Hf", "r²SCAN": 0.05, "PBEsol": 0.06, "RPBE": 0.1}, {"member": "W", "r²SCAN": 0.52, "PBEsol": 0.45, "RPBE": 0.45}, {"member": "Re", "r²SCAN": 0.29, "PBEsol": 0.34}, {"member": "Pt", "r²SCAN": -0.01, "PBEsol": 0.2, "RPBE": 0.07}, {"member": "Au", "r²SCAN": 1.38, "PBEsol": 1.59, "RPBE": 1.41}, {"member": "Bi", "r²SCAN": 4.05, "PBEsol": 4.06, "RPBE": 3.91}]}, {"quantity": "the guest's binding to the vacancy, positive where they attract, in eV", "methods_and_checks": ["Plane-wave PAW DFT, on paths that a learned potential proposed, in cells of 100 to 120 atoms that learned potentials quenched. The other methods are single points on them, and PBEsol's and RPBE's are scaled to their own volumes. This sort of host hasn't been checked. In metallic glasses, changes between guests in the main method's mean activation over the host's own atom missed those in measured activation energies of diffusion by 105% of their size. Sites differ, and one guest's barriers in one host scatter by a median 60% of their mean."], "members": [{"member": "Li", "note": "The guest's places with and without the vacancy are 2.8 Å apart, so the difference between two sites would count as binding."}, {"member": "Be", "r²SCAN": 0.27, "PBEsol": 0.08, "RPBE": 0.15}, {"member": "B", "note": "The guest's places with and without the vacancy are 1.6 Å apart, so the difference between two sites might count as binding."}, {"member": "Na", "note": "The guest's places with and without the vacancy are 2.4 Å apart, so the difference between two sites would count as binding."}, {"member": "Al", "note": "The pair falls from its start with hardly any barrier, so that is no resting place."}, {"member": "Si", "r²SCAN": 0.54, "PBEsol": 0.27, "RPBE": 0.36}, {"member": "P", "note": "The guest's places with and without the vacancy are 1.1 Å apart, so the difference between two sites might count as binding."}, {"member": "K", "note": "The guest's places with and without the vacancy are 2.0 Å apart, so the difference between two sites would count as binding."}, {"member": "Ti", "r²SCAN": -0.19, "PBEsol": -0.21, "RPBE": -0.17}, {"member": "V", "r²SCAN": -0.36, "PBEsol": -0.39, "RPBE": -0.33}, {"member": "Cr"}, {"member": "Mn"}, {"member": "Fe"}, {"member": "Co"}, {"member": "Ni"}, {"member": "Cu", "r²SCAN": 0.08, "PBEsol": -0.09, "RPBE": 0.05}, {"member": "Zn", "note": "Beside the vacancy the guest led to an arrangement that is lower for the host's own atom too, and that gain would count as binding."}, {"member": "Ga", "note": "Beside the vacancy the guest led to an arrangement that is lower for the host's own atom too, and that gain would count as binding."}, {"member": "Ge", "note": "The pair falls from its start with hardly any barrier, so that is no resting place."}, {"member": "Y", "note": "The guest's places with and without the vacancy are 2.4 Å apart, so the difference between two sites would count as binding."}, {"member": "Mo", "r²SCAN": -0.21, "PBEsol": -0.2, "RPBE": -0.19}, {"member": "Ru", "r²SCAN": -0.71, "PBEsol": -0.66, "RPBE": -0.61}, {"member": "Rh", "note": "Its record lists a doubt.", "r²SCAN": -0.74, "PBEsol": -0.75, "RPBE": -0.63}, {"member": "Pd", "note": "Its record lists a doubt.", "r²SCAN": -0.18, "PBEsol": -0.29, "RPBE": -0.16}, {"member": "Ag", "note": "The guest's places with and without the vacancy are 1.4 Å apart, so the difference between two sites might count as binding."}, {"member": "In", "note": "The guest's places with and without the vacancy are 1.8 Å apart, so the difference between two sites would count as binding."}, {"member": "Sn", "note": "The pair falls from its start with hardly any barrier, so that is no resting place."}, {"member": "Sb", "note": "The guest's places with and without the vacancy are 1.3 Å apart, so the difference between two sites might count as binding."}, {"member": "La", "note": "The guest's places with and without the vacancy are 2.2 Å apart, so the difference between two sites would count as binding."}, {"member": "Hf", "r²SCAN": 0.22, "PBEsol": 0.21, "RPBE": 0.19}, {"member": "W", "r²SCAN": -0.16, "PBEsol": -0.15, "RPBE": -0.14}, {"member": "Re", "r²SCAN": -0.35, "PBEsol": -0.31, "RPBE": -0.29}, {"member": "Pt", "note": "Its record lists a doubt.", "r²SCAN": -0.23, "PBEsol": -0.34, "RPBE": -0.17}, {"member": "Au", "r²SCAN": 0.47, "PBEsol": 0.36, "RPBE": 0.42}, {"member": "Bi", "note": "The guest's places with and without the vacancy are 1.7 Å apart, so the difference between two sites might count as binding."}]}, {"quantity": "the hop's barrier, in eV", "methods_and_checks": ["Plane-wave PAW DFT, on paths that a learned potential proposed, in cells of 100 to 120 atoms that learned potentials quenched. The other methods are single points on them, and PBEsol's and RPBE's are scaled to their own volumes. This sort of host hasn't been checked. In metallic glasses, changes between guests in the main method's mean activation over the host's own atom missed those in measured activation energies of diffusion by 105% of their size. Sites differ, and one guest's barriers in one host scatter by a median 60% of their mean."], "members": [{"member": "Li", "note": "From both sites the guest relaxed to within 1 Å of one place, so it makes no hop between them."}, {"member": "Be", "r²SCAN": 0.5, "PBEsol": 0.22, "RPBE": 0.46}, {"member": "B", "r²SCAN": 1.14, "PBEsol": 0.6, "RPBE": 0.92}, {"member": "Na", "note": "From both sites the guest relaxed to within 1 Å of one place, so it makes no hop between them."}, {"member": "Al", "note": "The guest hardly rests at its start, as its path rises by under 0.05 eV, on the band or in the single points."}, {"member": "Si", "r²SCAN": 0.38, "PBEsol": -0.02, "RPBE": 0.31}, {"member": "P", "note": "Its record lists a doubt.", "r²SCAN": 1.55, "PBEsol": 0.99, "RPBE": 1.35}, {"member": "K", "note": "From both sites the guest relaxed to within 1 Å of one place, so it makes no hop between them."}, {"member": "Ti", "r²SCAN": 0.9, "PBEsol": 0.97, "RPBE": 0.89}, {"member": "V", "r²SCAN": 0.99, "PBEsol": 1.5, "RPBE": 1.2}, {"member": "Cr"}, {"member": "Mn"}, {"member": "Fe"}, {"member": "Co"}, {"member": "Ni"}, {"member": "Cu", "note": "From both sites the guest relaxed to within 1 Å of one place, so it makes no hop between them."}, {"member": "Zn", "note": "From both sites the guest relaxed to within 1 Å of one place, so it makes no hop between them."}, {"member": "Ga", "r²SCAN": 0.39, "PBEsol": 0.12, "RPBE": 0.37}, {"member": "Ge", "note": "The guest hardly rests at its start, as its path rises by under 0.05 eV, on the band or in the single points."}, {"member": "Y", "note": "From both sites the guest relaxed to within 1 Å of one place, so it makes no hop between them."}, {"member": "Mo", "r²SCAN": 1.74, "PBEsol": 2.0, "RPBE": 1.78}, {"member": "Ru", "r²SCAN": 0.97, "PBEsol": 1.19, "RPBE": 0.99}, {"member": "Rh", "note": "Its record lists a doubt.", "r²SCAN": 0.53, "PBEsol": 0.54, "RPBE": 0.63}, {"member": "Pd", "note": "Its record lists a doubt.", "r²SCAN": 0.13, "PBEsol": 0.22, "RPBE": 0.16}, {"member": "Ag", "note": "From both sites the guest relaxed to within 1 Å of one place, so it makes no hop between them."}, {"member": "In", "note": "From both sites the guest relaxed to within 1 Å of one place, so it makes no hop between them."}, {"member": "Sn", "note": "The guest hardly rests at its start, as its path rises by under 0.05 eV, on the band or in the single points."}, {"member": "Sb", "note": "From both sites the guest relaxed to within 1 Å of one place, so it makes no hop between them."}, {"member": "La", "note": "From both sites the guest relaxed to within 1 Å of one place, so it makes no hop between them."}, {"member": "Hf", "r²SCAN": 0.65, "PBEsol": 0.69, "RPBE": 0.68}, {"member": "Ta", "r²SCAN": 1.54, "PBEsol": 1.58, "RPBE": 1.54}, {"member": "W", "r²SCAN": 1.95, "PBEsol": 2.2, "RPBE": 1.95}, {"member": "Re", "r²SCAN": 1.8, "PBEsol": 2.1, "RPBE": 1.83}, {"member": "Pt", "note": "Its record lists a doubt.", "r²SCAN": 0.8, "PBEsol": 0.57, "RPBE": 0.84}, {"member": "Au", "note": "From both sites the guest relaxed to within 1 Å of one place, so it makes no hop between them."}, {"member": "Bi", "note": "From both sites the guest relaxed to within 1 Å of one place, so it makes no hop between them."}]}, {"quantity": "the energy of forming the vacancy beside the guest and making the hop, over that for the host's own atom, in eV", "methods_and_checks": ["Plane-wave PAW DFT, on paths that a learned potential proposed, in cells of 100 to 120 atoms that learned potentials quenched. The other methods are single points on them, and PBEsol's and RPBE's are scaled to their own volumes. This sort of host hasn't been checked. In metallic glasses, changes between guests in the main method's mean activation over the host's own atom missed those in measured activation energies of diffusion by 105% of their size. Sites differ, and one guest's barriers in one host scatter by a median 60% of their mean."], "members": [{"member": "Li", "note": "From both sites the guest relaxed to within 1 Å of one place, so it makes no hop between them."}, {"member": "Be", "r²SCAN": -1.31, "PBEsol": -1.43, "RPBE": -1.23}, {"member": "B", "note": "The guest's places with and without the vacancy are 1.6 Å apart, so the difference between two sites might count as binding."}, {"member": "Na", "note": "From both sites the guest relaxed to within 1 Å of one place, so it makes no hop between them."}, {"member": "Al", "note": "The guest hardly rests at its start, as its path rises by under 0.05 eV, on the band or in the single points."}, {"member": "Si", "r²SCAN": -1.7, "PBEsol": -1.86, "RPBE": -1.59}, {"member": "P", "note": "The guest's places with and without the vacancy are 1.1 Å apart, so the difference between two sites might count as binding."}, {"member": "K", "note": "From both sites the guest relaxed to within 1 Å of one place, so it makes no hop between them."}, {"member": "Ti", "r²SCAN": -0.45, "PBEsol": -0.4, "RPBE": -0.47}, {"member": "V", "r²SCAN": -0.18, "RPBE": -0.01}, {"member": "Cr"}, {"member": "Mn"}, {"member": "Fe"}, {"member": "Co"}, {"member": "Ni"}, {"member": "Cu", "note": "From both sites the guest relaxed to within 1 Å of one place, so it makes no hop between them."}, {"member": "Zn", "note": "From both sites the guest relaxed to within 1 Å of one place, so it makes no hop between them."}, {"member": "Ga", "note": "Beside the vacancy the guest led to an arrangement that is lower for the host's own atom too, and that gain would count as binding."}, {"member": "Ge", "note": "The guest hardly rests at its start, as its path rises by under 0.05 eV, on the band or in the single points."}, {"member": "Y", "note": "From both sites the guest relaxed to within 1 Å of one place, so it makes no hop between them."}, {"member": "Mo", "r²SCAN": 0.41, "PBEsol": 0.63, "RPBE": 0.43}, {"member": "Ru", "r²SCAN": 0.14, "PBEsol": 0.28, "RPBE": 0.07}, {"member": "Rh", "note": "Its record lists a doubt.", "r²SCAN": -0.27, "PBEsol": -0.29, "RPBE": -0.28}, {"member": "Pd", "note": "Its record lists a doubt.", "r²SCAN": -1.23, "PBEsol": -1.06, "RPBE": -1.22}, {"member": "Ag", "note": "From both sites the guest relaxed to within 1 Å of one place, so it makes no hop between them."}, {"member": "In", "note": "From both sites the guest relaxed to within 1 Å of one place, so it makes no hop between them."}, {"member": "Sn", "note": "The guest hardly rests at its start, as its path rises by under 0.05 eV, on the band or in the single points."}, {"member": "Sb", "note": "From both sites the guest relaxed to within 1 Å of one place, so it makes no hop between them."}, {"member": "La", "note": "From both sites the guest relaxed to within 1 Å of one place, so it makes no hop between them."}, {"member": "Hf", "r²SCAN": -1.11, "PBEsol": -1.1, "RPBE": -1.05}, {"member": "W", "r²SCAN": 0.57, "PBEsol": 0.77, "RPBE": 0.56}, {"member": "Re", "r²SCAN": 0.61, "PBEsol": 0.84, "RPBE": 0.58}, {"member": "Pt", "note": "Its record lists a doubt.", "r²SCAN": -0.5, "PBEsol": -0.66, "RPBE": -0.53}, {"member": "Au", "note": "From both sites the guest relaxed to within 1 Å of one place, so it makes no hop between them."}, {"member": "Bi", "note": "From both sites the guest relaxed to within 1 Å of one place, so it makes no hop between them."}]}]}